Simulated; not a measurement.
{"formula": "CsK2TlBr4", "space_group": "P2/m", "property": "band gap", "method": {"name": "HSE06, without phonons or spin–orbit coupling, but for the values that name the coupling", "program": "dft", "known_error": "In our tests on ten halides of Tl or Pb, HSE06 without spin–orbit coupling missed the measured gap by 0.3 eV on average, either way."}, "notes": ["The change that spin–orbit coupling makes to the gap is from HSE06 made self-consistent with it.", "In our tests on five halides of Tl or Pb, HSE06's gap with the coupling was 0.4 to 1.0 eV narrower than the measured one.", "Coordinates of k are in the reciprocal axes of the conventional cell."], "structure": {"cell": {"a": 8.189, "b": 4.722, "c": 8.329, "beta": 109.04}, "sites": [["Cs", "1a", 0, 0, 0], ["K", "1f", 0, 0.5, 0.5], ["K", "1g", 0.5, 0, 0.5], ["Tl", "1e", 0.5, 0.5, 0], ["Br", "2m", 0.2566, 0, 0.7372], ["Br", "2n", 0.2689, 0.5, 0.2714]], "relaxed_in": "r²SCAN+rVV10", "starting_structure": "a calculated one from the Alexandria database"}, "values": {"band_gap_eV": 4.61, "gap_type": "indirect", "valence_top_at": "zone-boundary point k = (0, 0, 0.5)", "conduction_bottom_at": "zone-boundary point k = (0.5, 0, 0)", "least_direct_gap_eV": 4.71, "least_direct_gap_at": "zone-boundary point k = (0.5, 0, 0)", "band_gap_with_spin_orbit_eV": 4.34, "least_direct_gap_with_spin_orbit_eV": 4.45}, "ground_state": {"method": "r²SCAN+rVV10", "program": "dft", "energy_above_hull_meV_per_atom": 32, "band_gap_eV": 4.06, "band_gap_with_spin_orbit_eV": 3.78, "magnetic_order": "none"}, "run_times": {"this_property": ["HSE06 single point with band energies, 2 runs (8 atoms): 8 s (12 k-points, bands at 1 k-point) and 9 s (16 k-points, bands at 2 k-points) on 16 vCPUs (Intel Xeon).", "HSE06+SOC single point with band energies (8 atoms, 12 k-points, bands at 1 k-point): 16 s on 16 vCPUs (AMD EPYC).", "Together these used 8.8 vCPU-minutes."]}}